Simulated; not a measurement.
{"formula": "Zr3IrS", "space_group": "Cmcm", "property": "relaxed structure and formation energy", "method": {"name": "r²SCAN", "program": "dft", "known_error": "On compounds other than oxides and halides in our tests, it missed measured formation enthalpies by 0.06 eV per atom and volumes by 1.6% on average. Its competing phases and elements may have used any of our builds. Put on one zero, their energies agreed within 0.13 meV per atom in nine of ten, but about one magnetic run in fifty ended in another state."}, "notes": ["A learned potential took the relaxation's first steps, and DFT finished it. No distortion of lower symmetry was looked for, except any that an order of spins or orbitals brings, so the crystal may be unstable against one.", "The values with spin–orbit coupling rest on a further run, with no atom moved. All the others leave it out.", "The hull is built from a list of measured and predicted phases of these elements, in the same method. Most of those were relaxed by a learned potential and then loosely by DFT, which in a few left the potential's cell as it was.", "In our tests the cohesive energies of 22 transition metals missed by 0.4 eV per atom on average, and a compound carries its elements' errors in proportion.", "The states at the Fermi level are averaged over about 0.1 eV.", "A label such as Zr1 counts that element's sites, in the structure's order.", "Our list of phases has no other structure of this formula, so none was compared."], "structure": {"cell": {"a": 3.52, "b": 11.934, "c": 9.412}, "sites": [["Zr", "4c", 0, 0.0744, 0.25], ["Zr", "8f", 0, 0.3502, 0.0728], ["Ir", "4c", 0, 0.7457, 0.25], ["S", "4a", 0, 0, 0]], "relaxed_in": "r²SCAN", "before_relaxation": {"source": "a calculated one from the Open Quantum Materials Database", "space_group": "Cmcm", "cell": {"a": 3.537, "b": 11.945, "c": 9.43}, "sites": [["Zr", "4c", 0, 0.0739, 0.25], ["Zr", "8f", 0, 0.3504, 0.0708], ["Ir", "4c", 0, 0.7464, 0.25], ["S", "4a", 0, 0, 0]]}}, "values": {"formation_energy_eV_per_atom": -1.192, "energy_above_hull_meV_per_atom": 10, "cohesive_energy_eV_per_atom": 6.62, "band_gap_eV": 0.0, "states_at_fermi_level_per_eV_per_atom": 0.39, "unenhanced_sommerfeld_coefficient_mJ_per_K2_per_mol_of_atoms": 0.93, "density_g_per_cm3": 8.37, "volume_Å3_per_atom": 19.77, "magnetic_order": "none", "formation_energy_with_spin_orbit_eV_per_atom": -1.192, "band_gap_with_spin_orbit_eV": 0.0, "states_at_fermi_level_with_spin_orbit_per_eV_per_atom": 0.4, "dimensions_of_bonding": 3, "is_polar": false, "nearest_neighbours_Å": {"Zr–S": 2.51, "Zr–Ir": 2.7}, "neighbours": {"Zr1": "2 S at 2.51 Å, 2 Ir at 2.70 Å and 12 Zr at 3.52 to 3.69 Å", "Zr2": "2 S at 2.60 Å, 3 Ir (2 at 2.73 and 1 at 3.25 Å) and 10 Zr at 3.27 to 3.69 Å", "Ir": "8 Zr (2 at 2.70, 4 at 2.73 and 2 at 3.25 Å)", "S": "6 Zr (2 at 2.51 and 4 at 2.60 Å) [SZr₆ octahedron, angles 85 to 95°]"}, "shortest_distances_of_other_pairs_Å": {"Ir–Ir": 3.52}, "lowest_mixture_of_other_formulas": [{"formula": "Zr2Ir", "space_group": "Pnma", "share_of_atoms": 0.6, "formation_energy_eV_per_atom": -0.765, "structure_is_from": "Alexandria"}, {"formula": "ZrS", "space_group": "P-6m2", "share_of_atoms": 0.4, "formation_energy_eV_per_atom": -1.859, "structure_is_by_analogy": true}], "energy_above_that_mixture_meV_per_atom": 10}, "notes_on_the_results": {"notes": ["The formation energy is relative to ω-Zr (lower in r²SCAN than its usual form), fcc Ir and orthorhombic S₈.", "The relaxed crystal is itself among the listed phases, one from OQMD.", "No lower state came from starting with parallel spins."]}, "run_times": {"relaxation_and_ground_state": ["The learned potential PET-MAD, first guess at the structure, which DFT may not use (10 atoms): 14 s on 4 vCPUs (AMD EPYC).", "r²SCAN single point, 5 runs (10 atoms): from 11 s (160 k-points, light settings) to 25 s (450 k-points) on 4 vCPUs (AMD EPYC), summing to 96 s.", "r²SCAN relaxation, 2 runs (10 atoms): 12 s (192 k-points, 6 steps) and 17 s (450 k-points, 4 steps) on 16 vCPUs (AMD EPYC).", "r²SCAN single point with band energies (10 atoms, 288 k-points, bands at 242 k-points): 14 s on 16 vCPUs (AMD EPYC).", "r²SCAN single point with density of states (10 atoms, 96 k-points, 768-point k-mesh for the density of states): 12 s on 16 vCPUs (AMD EPYC).", "r²SCAN+SOC single point with density of states (10 atoms, 96 k-points, 768-point k-mesh for the density of states): 24 s on 16 vCPUs (AMD EPYC).", "Together these used 28 vCPU-minutes."]}}